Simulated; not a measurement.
{"formula": "La2MgNi3As4", "space_group": "P-4m2", "property": "orbital make-up of the electronic states", "method": {"name": "r²SCAN, with Löwdin's projections of the states", "program": "our DFT code", "known_error": "In our tests on 61 crystals, our DFT code and VASP agreed within 0.05 eV on a centre and 1 point on a share nine times in ten, but another choice of orbitals often changes a share by 10 to 60% of itself, and typically moves a centre by 0.1 eV, or by 0.3 for an early metal's d and 0.7 for a metal's p."}, "notes": ["Our DFT code projects the states on free atoms' orbitals, made orthogonal by Löwdin's method, and our own script averages over energy, so counts and shares are approximate.", "A shell's centre is the mean energy of the middle 80% of its filled states, over all its element's atoms, and its marks are the means around their 10% and 90% points. Its count includes its share of the bonds, so a formally empty shell has one too.", "Energies are from the Fermi level, and states are counted down to −12 eV, or −17 for La 5d, As 4s and As 4p. A shell may have gaps between its marks, so its centre is a mean and needn't be a level. Weight in a distant band can pull a mark far out, and the centre too.", "Densities of states are of both spins, and are converged to about 5%, except beside narrow peaks and in dips. Those at the Fermi level are averaged over about 0.1 eV, so beside a steep edge they take in its tail.", "The rest of the states lies in shells that aren't named, such as most elements' outer s, or in no orbital, as between the atoms. Most metals' empty p shells aren't projected on, so their neighbours' counts and shares take in part of that weight.", "The d shell of La is wide enough to take in part of the neighbours' states, so its weight in the filled states and at the Fermi level can be too high.", "The f shell of La is empty in the free atom, so its count is mixed in from other states, and its weight in the filled states and at the Fermi level depends much on the projection."], "structure": {"cell": {"a": 4.28, "c": 9.92}, "sites": [["La", "2g", 0, 0.5, 0.2652], ["Mg", "1a", 0, 0, 0], ["Ni", "1b", 0.5, 0.5, 0], ["Ni", "2g", 0, 0.5, 0.6059], ["As", "1c", 0.5, 0.5, 0.5], ["As", "1d", 0, 0, 0.5], ["As", "2g", 0, 0.5, 0.8529]], "relaxed_in": "r²SCAN", "starting_structure": "a calculated one from the Alexandria database"}, "values": {"filled_shells": {"La 5d": {"electrons_per_atom": 2.3, "centre_eV": null, "lower_mark_eV": null, "upper_mark_eV": -0.8}, "La 4f": {"electrons_per_atom": 0.2, "centre_eV": -1.97, "lower_mark_eV": -5.2, "upper_mark_eV": -0.3}, "Ni 3d": {"electrons_per_atom": 8.9, "centre_eV": -2.04, "lower_mark_eV": -3.9, "upper_mark_eV": -0.9}, "As 4s": {"electrons_per_atom": 1.6, "centre_eV": -11.73, "lower_mark_eV": -12.9, "upper_mark_eV": -7.6}, "As 4p": {"electrons_per_atom": 3.8, "centre_eV": -4.0, "lower_mark_eV": -6.1, "upper_mark_eV": -1.5}}, "states_at_the_fermi_level_per_eV_per_atom": 0.38, "mean_states_per_eV_per_atom_in_ranges_from_the_fermi_level": {"−1.5 to 0 eV": 0.77, "−0.3 to 0 eV": 0.34, "0 to 0.3 eV": 0.31, "0 to 1.5 eV": 0.43}, "shares_at_the_fermi_level_percent": {"Ni 3d": 47, "As 4p": 28, "La 5d": 12, "La 4f": 5, "As 4s": 3, "the rest": 5}, "states_at_the_fermi_level_per_eV_per_atom_of_its_element": {"La 5d": 0.22, "La 4f": 0.094, "Ni 3d": 0.59, "As 4s": 0.033, "As 4p": 0.26}}, "ground_state": {"method": "r²SCAN", "program": "our DFT code", "energy_above_hull_meV_per_atom": 73, "magnetic_order": "none"}, "notes_on_the_results": {"notes": ["Part of La 5d lies far down, among the s bands, which pull its lower mark down to −9.8 eV, and can pull its centre too, which comes out at −3.43 eV, so neither is given as a value.", "Within 1.5 eV of the Fermi level the density of states, per eV and atom and averaged over about 0.1 eV, is highest (1.54) at the lower end of that range. Within 1.5 eV of the Fermi level it is lowest (0.21) at +0.55 eV."]}, "run_times": {"this_property": ["Our DFT code, r²SCAN single point with density of states (10 atoms, 256 k-points, 1,575-point k-mesh for the density of states): 26 s on 16 vCPUs (AMD EPYC)."]}}